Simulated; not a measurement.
{"formula": "BiMg30CoO32", "space_group": "P4/mmm", "property": "refractive index and optical absorption", "method": {"name": "r²SCAN+U by independent particles, moved to HSE06's gap, without excitons, local fields, phonons or spin–orbit coupling", "program": "dft", "known_error": "We have no test on magnets, and in our tests on 54 other crystals with direct gaps over 1.2 eV, it missed the refractive index measured below the gap by 3% on average."}, "notes": ["In a magnet one shift for all transitions is crude, and those within an ion's own shell, which colour many such crystals, are missing. If p, d or f levels of Bi form a band edge, spin–orbit coupling mixes them, which can brighten a weak or forbidden transition, though not one that parity forbids, and can shrink the spread between polarisations.", "The onsets share the error of HSE06's gap. In our tests on 44 magnetic insulators of 3d metals, HSE06 missed the measured gap, mostly an edge of absorption, by 0.7 eV on average, and was usually too wide.", "The remaining notes are on the crystal's structure and ground state.", "In our tests on oxides, the gap in r²SCAN with a U missed measured ones by 0.5 eV on average, and was about as often too wide as too narrow.", "With spin–orbit coupling a gap in r²SCAN+U is usually too narrow, so it needn't be nearer the real one than the gap without.", "r²SCAN+U can choose the wrong magnetic order, or give one to a crystal that really has none."], "caution": "Some of these results are doubtful; see the notes after them.", "structure": {"cell": {"a": 8.511, "c": 8.506}, "sites": [["Bi", "1a", 0, 0, 0], ["Mg", "1b", 0, 0, 0.5], ["Mg", "1d", 0.5, 0.5, 0.5], ["Mg", "2e", 0, 0.5, 0.5], ["Mg", "2f", 0, 0.5, 0], ["Mg", "4j", 0.2609, 0.2609, 0], ["Mg", "4k", 0.252, 0.252, 0.5], ["Mg", "8s", 0.2585, 0, 0.2566], ["Mg", "8t", 0.2538, 0.5, 0.2484], ["Co", "1c", 0.5, 0.5, 0], ["O", "2g", 0, 0, 0.2673], ["O", "2h", 0.5, 0.5, 0.2629], ["O", "4i", 0, 0.5, 0.2543], ["O", "4l", 0.2659, 0, 0], ["O", "4m", 0.2516, 0, 0.5], ["O", "4n", 0.2394, 0.5, 0], ["O", "4o", 0.2486, 0.5, 0.5], ["O", "8r", 0.2492, 0.2492, 0.2492]], "relaxed_in": "r²SCAN+U (U = 2.3 eV on Co)", "starting_structure": "a calculated one from the Materials Project"}, "values": {"refractive_index_at_long_wavelengths": 1.79, "electronic_permittivity": 3.2, "refractive_index_at_589_nm": 1.82, "refractive_index_at_589_nm_by_polarisation": {"across c": 1.82, "along c": 1.81}, "birefringence_at_long_wavelengths": 0.002, "birefringence_at_589_nm": 0.003, "abbe_number": null, "onset_of_direct_absorption_at_1_per_μm_eV": 3.88, "onset_above_band_gap_eV": 1.39, "onset_of_direct_absorption_at_10_per_μm_eV": 4.97, "direct_absorption_at_589_nm_per_μm": 0, "efficiency_of_an_ideal_solar_cell_0.5_μm_thick_by_direct_absorption_percent": 0.4}, "ground_state": {"method": "r²SCAN+U", "program": "dft", "energy_above_hull_meV_per_atom": 70, "magnetic_order": "ferromagnetic", "kind_of_order_is_decided_in_this_method": false}, "notes_on_the_results": {"notes": ["Every transition is moved up by 0.35 eV, which makes the least direct gap 2.51 eV, as in HSE06. The band gap in HSE06 is 2.48 eV, and without phonons nothing is absorbed between the two. The calculated cell is nearly 32 copies of a smaller one, whose bands it folds together, so the least direct gap here may be an indirect gap of that smaller cell.", "The transition across r²SCAN+U's least direct gap, at Γ in this cell's folded zone, is forbidden or nearly so: its Kane energy 2|p|²/m is under 0.01 eV. The first transition at that point whose mean Kane energy is 1 eV or more lies 2.87 eV higher.", "Direct absorption that is under 1 per μm, but can still matter in a thick piece, begins at the least direct gap of 2.51 eV.", "Some polarisation reaches 1 per μm at 3.83 eV, but from 4.20 to 4.79 eV none does, and only at 4.80 eV do they all. By axis, it is first reached at 3.83 eV across c and 4.79 eV along c. In between, the strongest absorption falls back to 0.08 per μm, at 4.45 eV.", "Up to 10 eV, the mean ε₂, smoothed by 0.1 eV, has peaks of 0.13 at 4.0 eV, 1.8 at 5.3 eV and 2.5 at 7.6 eV.", "The mean index rises by 0.0213 from 656 to 486 nm, for an Abbe number of 38.4, which doesn't count, since the crystal absorbs at or near those wavelengths.", "Sunlight (AM1.5G) offers 6.4 mA/cm² above the band gap of 2.48 eV, of which a film 500 nm thick on a mirror, with no reflection at its front, absorbs 0.2. With only the radiative loss of a perfect absorber with that gap, a film's efficiency would be 0.4%.", "Spin–orbit coupling, which is left out, narrows the band gap by an estimated 0.49 eV, and may move the onsets by as much. The absorption at 589 nm could then be much stronger. A solar cell's efficiency could be far from this one.", "A weaker band lies below the main absorption, and the onset at 1 per μm may be either's.", "The remaining notes are on the crystal's structure and ground state.", "The magnetic order is undecided, since the lowest states are too close to rank with confidence. The spins lie 8.5 Å or more apart and hardly couple, so they would be paramagnetic at all but the lowest temperatures.", "The ground state's band edges weren't searched for again with spin–orbit coupling, so its gap with that may be too wide."]}, "run_times": {"this_property": ["HSE06 single point with band energies (64 atoms, 8 k-points, bands at 3 k-points, spin-polarised): 2.0 min on 32 vCPUs (Intel Xeon).", "PBEsol+U single point (64 atoms, 4 k-points, spin-polarised): 36 s on 4 vCPUs (Intel Xeon).", "HSE06 single point (64 atoms, 8 k-points, spin-polarised): 2.4 min on 16 vCPUs (Intel Xeon).", "r²SCAN+U single point with independent-particle optics (64 atoms, 108 k-points, 420 bands, k·p interpolation between the k-points, spin-polarised): 8.3 min on 16 vCPUs (Intel Xeon).", "r²SCAN+U single point with independent-particle optics (64 atoms, 108 k-points, 1 k-point for the optics, 87 empty bands, spin-polarised): 2.7 min on 16 vCPUs (Intel Xeon).", "Together these used 4.7 vCPU-hours."]}}